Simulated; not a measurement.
{"formula": "C19H11N3", "space_group": "P-1", "property": "relaxed structure and formation energy", "method": {"name": "r²SCAN+rVV10", "program": "dft", "known_error": "On molecular and organic crystals with hydrogen in our tests, none with a Hubbard U, it put 14 formation energies 0.1 eV per atom below their measured enthalpies, and made volumes 5% too small, on average. Its competing phases and elements may have used any of our builds. Put on one zero, their energies agreed within 0.13 meV per atom in nine of ten, but about one magnetic run in fifty ended in another state."}, "notes": ["The hull is built from a list of measured and predicted phases of these elements, in the same method. Most of those were relaxed by a learned potential and then loosely by DFT, which in a few left the potential's cell as it was.", "The formation energy leaves out zero-point energy, which matters with so much hydrogen.", "The cohesive energy is relative to free atoms, and not to free molecules.", "An organic compound can lie far above the hull and still keep, since its bonds change only over high barriers.", "The groups are judged by their atoms' distances, and leave out bonds to metals.", "A label such as C1 counts that element's sites, in the structure's order.", "The formation energy is relative to graphite, H₂ molecules and N₂ molecules.", "Our list of phases has no other structure of this formula, so none was compared."], "caution": "Some of these results are doubtful; see the notes after them.", "structure": {"cell": {"a": 8.77, "b": 9.075, "c": 9.794, "alpha": 83.86, "beta": 62.28, "gamma": 78.16}, "sites": [["C", "2i", 0.0274, 0.2156, 0.4495], ["C", "2i", 0.0238, 0.7764, 0.887], ["C", "2i", 0.058, 0.1382, 0.3256], ["C", "2i", 0.0904, 0.8016, 0.7205], ["C", "2i", 0.1207, 0.6659, 0.5072], ["C", "2i", 0.1599, 0.5092, 0.7083], ["C", "2i", 0.1889, 0.92, 0.1484], ["C", "2i", 0.1928, 0.6549, 0.6218], ["C", "2i", 0.1995, 0.0168, 0.2453], ["C", "2i", 0.1943, 0.574, 0.3835], ["C", "2i", 0.2074, 0.912, 0.676], ["C", "2i", 0.244, 0.3774, 0.6354], ["C", "2i", 0.3234, 0.8022, 0.0753], ["C", "2i", 0.3287, 0.446, 0.3589], ["C", "2i", 0.353, 0.993, 0.2634], ["C", "2i", 0.3514, 0.3576, 0.4726], ["C", "2i", 0.3904, 0.345, 0.9743], ["C", "2i", 0.4739, 0.7792, 0.0963], ["C", "2i", 0.4886, 0.8764, 0.19], ["H", "2i", 0.0676, 0.5089, 0.8299], ["H", "2i", 0.106, 0.1908, 0.5104], ["H", "2i", 0.0729, 0.9323, 0.1323], ["H", "2i", 0.1457, 0.5964, 0.2982], ["H", "2i", 0.2246, 0.2757, 0.7056], ["H", "2i", 0.3097, 0.7247, 0.0065], ["H", "2i", 0.3335, 0.6565, 0.563], ["H", "2i", 0.3668, 0.0677, 0.3346], ["H", "2i", 0.404, 0.4053, 0.2415], ["H", "2i", 0.3938, 0.1395, 0.796], ["H", "2i", 0.4423, 0.2514, 0.4383], ["N", "2i", 0.03, 0.2387, 0.9813], ["N", "2i", 0.3003, 0.9982, 0.6383], ["N", "2i", 0.2815, 0.4477, 0.0311]], "relaxed_in": "r²SCAN+rVV10", "before_relaxation": {"source": "a measured one from the Crystallography Open Database", "space_group": "P-1", "cell": {"a": 9.105, "b": 9.185, "c": 10.016, "alpha": 84.62, "beta": 63.1, "gamma": 77.32}, "sites": [["C", "2i", 0.0211, 0.2202, 0.4456], ["C", "2i", 0.0216, 0.7767, 0.8871], ["C", "2i", 0.0531, 0.1422, 0.3247], ["C", "2i", 0.0879, 0.7974, 0.7236], ["C", "2i", 0.1221, 0.66, 0.5139], ["C", "2i", 0.1581, 0.5073, 0.7124], ["C", "2i", 0.1851, 0.9172, 0.1566], ["C", "2i", 0.1872, 0.6504, 0.6291], ["C", "2i", 0.1926, 0.0195, 0.2479], ["C", "2i", 0.1951, 0.567, 0.3955], ["C", "2i", 0.2024, 0.9039, 0.6816], ["C", "2i", 0.2387, 0.3758, 0.6428], ["C", "2i", 0.3175, 0.8018, 0.0854], ["C", "2i", 0.3266, 0.4386, 0.3752], ["C", "2i", 0.3414, 0.9996, 0.2627], ["C", "2i", 0.3476, 0.3556, 0.4848], ["C", "2i", 0.4006, 0.337, 0.9707], ["C", "2i", 0.4623, 0.7843, 0.103], ["C", "2i", 0.4746, 0.8851, 0.1925], ["H", "2i", 0.067, 0.513, 0.829], ["H", "2i", 0.086, 0.195, 0.499], ["H", "2i", 0.088, 0.93, 0.14], ["H", "2i", 0.154, 0.594, 0.322], ["H", "2i", 0.227, 0.274, 0.709], ["H", "2i", 0.311, 0.728, 0.017], ["H", "2i", 0.314, 0.645, 0.583], ["H", "2i", 0.35, 0.075, 0.322], ["H", "2i", 0.397, 0.406, 0.275], ["H", "2i", 0.417, 0.13, 0.798], ["H", "2i", 0.428, 0.262, 0.466], ["N", "2i", 0.0278, 0.235, 0.9868], ["N", "2i", 0.2919, 0.9848, 0.6452], ["N", "2i", 0.2931, 0.4349, 0.0288]]}}, "values": {"formation_energy_eV_per_atom": 0.176, "energy_above_hull_meV_per_atom": 328, "cohesive_energy_eV_per_atom": 5.48, "band_gap_eV": 1.88, "gap_is_direct": false, "least_direct_gap_eV": 1.92, "density_g_per_cm3": 1.38, "volume_Å3_per_atom": 10.23, "magnetic_order": "none", "covalent_groups_of_non_metals_per_formula_unit": {"C19H11N3": 1}, "dimensions_of_bonding": 0, "is_polar": false, "nearest_neighbours_Å": {"C–H": 1.08, "C–N": 1.15, "C–C": 1.35}, "neighbours": {"C1, C6, C7, C10, C12, C13, C14, C15, C16 and C19": "1 H at 1.08 to 1.09 Å and 2 C at 1.35 to 1.50 Å (C–C–C 113 to 126°)", "C2, C11 and C17": "1 N at 1.15 to 1.16 Å and 1 C at 1.42 to 1.47 Å (N–C–C 178 to 179°)", "C3 and C5": "3 C at 1.36 to 1.55 Å", "C4": "4 C at 1.46 to 1.58 Å", "C8": "1 H at 1.09 Å and 3 C (1 at 1.50, 1 at 1.51 and 1 at 1.58 Å)", "C9 and C18": "3 C at 1.40 to 1.45 Å", "H1, H2, H3, H4, H5, H6, H7, H8, H9, H10 and H11": "1 C at 1.08 to 1.09 Å", "N1, N2 and N3": "1 C at 1.15 to 1.16 Å"}, "lowest_mixture_of_other_formulas": [{"formula": "C", "share_of_atoms": 0.561}, {"formula": "NH3", "space_group": "P2_13", "share_of_atoms": 0.364, "formation_energy_eV_per_atom": -0.365, "structure_is_from": "the Materials Project"}, {"formula": "CH4", "space_group": "I-43m", "share_of_atoms": 0.076, "formation_energy_eV_per_atom": -0.258, "structure_is_from": "the Materials Project"}], "energy_above_that_mixture_meV_per_atom": 328}, "measured": ["Measured at an unlisted temperature: a = 9.105 Å, b = 9.185 Å, c = 10.016 Å, α = 84.62°, β = 63.10° and γ = 77.32° (Kaftory et al., Acta Crystallographica C, 1997; COD 2006650). The relaxed volume is 7.3% smaller. In the measured cell, the relaxed fractional coordinates put every atom but H within 0.17 Å of its measured place, and every H within 0.32 Å. A measured place of H is often rough, above all where it was found with X-rays, which hardly see H and put it too near the atom that it is bonded to."], "notes_on_the_results": {"notes": ["DFT reaches this structure both by itself and after a learned potential has taken the relaxation's first steps. No distortion of lower symmetry was looked for, except any that an order of spins or orbitals brings, so the crystal may be unstable against one.", "Its volume ends 7% smaller than in the measured structure from which it began. The calculation leaves out thermal and zero-point expansion.", "The strongest bonds, judged by their lengths, form separate C₁₉H₁₁N₃ groups, and the shortest contact between those is H–H at 2.18 Å. Between atoms other than H it is C–N at 3.28 Å.", "No moments survive from a start with parallel spins.", "The band gap is indirect, from a point near k = (−0.01, 0.16, 0.18) to the zone-boundary point k = (0.5, 0.5, 0.5). The least direct gap lies at a point near k = (−0.01, 0.1, 0.2). Here k is in the reciprocal axes of the conventional cell.", "In our tests on crystals of molecules, so narrow a gap in r²SCAN+rVV10 was typically 25 to 40% narrower than HSE06's, which may itself be too narrow."]}, "run_times": {"relaxation_and_ground_state": ["The learned potential PET-MAD, first guess at the structure, which DFT may not use (66 atoms): 69 s on 4 vCPUs (AMD EPYC).", "r²SCAN+rVV10 single point, 2 runs (66 atoms, 18 k-points, spin-polarised): 19 to 22 s each on 16 vCPUs (AMD EPYC).", "r²SCAN+rVV10 relaxation, 4 runs (66 atoms): from 8 s (18 k-points, 2 steps) to 26 s (18 k-points, 13 steps) on 16 vCPUs, summing to 77 s.", "r²SCAN+rVV10 single point with band energies, 3 runs (66 atoms, 18 k-points): from 13 s (bands at 46 k-points) to 23 s (bands at 96 k-points) on 16 vCPUs (AMD EPYC), summing to 51 s.", "Together these used 50 vCPU-minutes."]}}